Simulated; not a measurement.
{"formula": "Sr2TeF2", "space_group": "I4/mmm", "property": "point defect", "of": {"defect": "Te vacancy"}, "method": {"name": "DD-RSH-CAM supercell at one k-point, with the atoms held where r²SCAN left them after a search in PBEsol, and corrected for its size", "program": "VASP 6.6.1, with our DFT code for the band gap and the permittivities, and pydefect 0.10.1 for the correction", "known_error": "Seven anion vacancies' levels were 0.2 eV from measured ones on average."}, "notes": ["Charges from +2 to 0 were calculated, in a supercell of 60 atoms whose images lie 11.8 Å apart. There, at one mean-value k-point, away from Γ, VASP relaxed six defect structures with PBEsol, and then, with r²SCAN, the best at each charge that the defect held. A relaxation stops, often at its first step in the second functional, once it is predicted to gain under 4 meV more in the first or 8 meV in the second, and that gain is counted. One that runs out of steps may have up to 50 meV left. The size correction (after Kumagai and Oba) uses a static permittivity of 10.7 to 11.8 by axis.", "In our tests on seven alkali halides, DD-RSH-CAM's gap was within 0.45 eV of the measured one in five, and 0.8 and 1.3 eV too wide in the two fluorides. So this gap may be too wide, and levels may lie nearer one edge or both than is given.", "The remaining notes are on the crystal's structure and ground state.", "The gap in r²SCAN is typically 20 to 30% too narrow, by our tests."], "caution": "Some of these results are doubtful; see the notes after them.", "structure": {"cell": {"a": 4.161, "c": 13.18}, "sites": [["Sr", "4e", 0, 0, 0.3534], ["Te", "2a", 0, 0, 0], ["F", "4d", 0, 0.5, 0.25]], "relaxed_in": "r²SCAN", "starting_structure": "a calculated one, made by putting other elements into a structure from the Materials Project or the Crystallography Open Database and relaxing it with the learned potential PET-OMat"}, "values": {"host_band_gap_eV": 3.89, "stable_charges": [2, 1, 0], "further_charges_may_be_stable": true, "transition_levels": [{"charges": "+2/+1", "above_valence_band_eV": 2.07, "below_conduction_band_eV": 1.82}, {"charges": "+1/0", "above_valence_band_eV": 2.74, "below_conduction_band_eV": 1.14}]}, "ground_state": {"method": "r²SCAN", "program": "our DFT code", "energy_above_hull_meV_per_atom": 16, "magnetic_order": "none"}, "notes_on_the_results": {"notes": ["VASP then ran DD-RSH-CAM on three of the defect's structures and on the perfect cell, with the atoms held. Those are the states that were stable in r²SCAN or might become so, and the hybrid hasn't tested any other charge. The valence-band top is the perfect cell's highest level, moved by r²SCAN's step from its k-point to the true top, and the gap of 3.9 eV is DD-RSH-CAM's by our DFT code. These values leave out spin–orbit coupling, which narrows the ground state's gap by 0.04 eV. DD-RSH-CAM's share of exact exchange falls from 100% at short range to 24% at long range, which is the inverse of the crystal's electronic permittivity, and is half way between at 0.4 Å.", "As the Fermi level rises through the gap, the defect's charge goes from +2 to +1, then 0. (+2/+1) lies 2.07 eV above the valence-band top and 1.82 eV below the conduction-band bottom. (+1/0) lies 2.74 eV above the valence-band top and 1.14 eV below the conduction-band bottom. No negative state was found to be stable in the gap.", "Counting from the valence-band top, the study from r²SCAN's energies, in HSE06's gap of 3.1 eV, has (+2/+1) at 1.53 eV; (+1/0) at 2.27 eV. That puts (+2/+1) 1.59 eV and (+1/0) 0.85 eV below HSE06's conduction-band bottom.", "At a charge of +2, its 8 nearest Sr (at first 3.52 Å away) move about 0.15 Å outwards, its 8 nearest F (at first 3.90 Å away) move about 0.05 Å inwards, and its 4 nearest Te (at first 4.16 Å away) move about 0.35 Å inwards. At a charge of +1, with one unpaired electron, its 8 nearest Sr (at first 3.52 Å away) move about 0.05 Å outwards, its 8 nearest F (at first 3.90 Å away) move by under 0.05 Å on average, and its 4 nearest Te (at first 4.16 Å away) move about 0.15 Å inwards. At a charge of 0, its 8 nearest Sr (at first 3.52 Å away) move by under 0.05 Å on average, its 8 nearest F (at first 3.90 Å away) move by under 0.05 Å on average, and its 4 nearest Te (at first 4.16 Å away) move about 0.05 Å inwards.", "No run was made at a negative charge, since the search stops where PBEsol shows no level of the defect's own for more electrons, so such a state isn't ruled out."]}, "run_times": {"this_property": ["Our DFT code, r²SCAN DFPT permittivity and Born charges with their ground state (5 atoms, 72 k-points, further k-points of its own for the field's response): 44 s on 4 vCPUs (Intel Xeon Platinum 8375C).", "Our DFT code, RPA@r²SCAN dielectric matrix at one q-point with its ground state (5 atoms, 9 k-points, 1,024 empty bands, 150 eV screening cutoff): 10 s on 16 vCPUs (Intel Xeon).", "Our DFT code, DD-RSH-CAM single point (5 atoms, 72 k-points): 16 s on 16 vCPUs (Intel Xeon).", "Our DFT code, r²SCAN single point (5 atoms, 72 k-points): 5 s on 4 vCPUs (Intel Xeon).", "Our DFT code, HSE06 single point (5 atoms, 72 k-points): 7 s on 16 vCPUs (AMD EPYC).", "Our DFT code, r²SCAN single point with band energies (5 atoms, 147 k-points, bands at 4 k-points): 6 s on 4 vCPUs (Intel Xeon).", "Our DFT code, r²SCAN DFPT Γ-point phonons, permittivity and Born charges with their ground state (5 atoms, 72 k-points, 243-point k-mesh for the density and further k-points of its own for the field's response): 68 s on 4 vCPUs (Intel Xeon).", "pydefect, finite-size charge corrections, 8 runs: 1 to 3 s each on 4 vCPUs, summing to 20 s.", "Its runs, timed or not, include those on the perfect crystal, and the semilocal search for the defect's structures."]}}